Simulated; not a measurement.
{"formula": "Ba3Mg4Zn4", "space_group": "Immm", "property": "plasma frequency and Fermi velocity", "method": {"name": "r²SCAN", "program": "The DFT code and BoltzTraP2 26.3.1", "known_error": "In our tests on 28 metals, its plasma frequencies missed the measured ones by 13% in the median and were mostly too high, most of all in the magnets Fe and FeSn, at 1.7 and 2.6 times the measured."}, "notes": ["BoltzTraP2 interpolated the bands from 2189 irreducible k-points. The sums over the Fermi surface are at 300 K, without spin–orbit coupling. The plasma frequency is Drude's, unscreened. All electrons are taken to have one mean free path λ, which isn't calculated. Correlations that make electrons heavier are left out."], "values": {"plasma_frequency_eV": 3.22, "rms_fermi_velocity_1e5_m_per_s": 3.96, "resistivity_times_mean_free_path_1e-16_ohm_m2": 20.5, "lowest_plasma_frequency_eV": 2.94, "highest_plasma_frequency_eV": 3.68, "resistivity_times_mean_free_path_along_best_axis_1e-16_ohm_m2": 15.7, "resistivity_times_mean_free_path_along_worst_axis_1e-16_ohm_m2": 24.4}, "structure": {"cell": {"a": 4.681, "b": 8.369, "c": 15.92}, "sites": [["Ba", "2a", 0, 0, 0], ["Ba", "4j", 0.5, 0, 0.3803], ["Mg", "8l", 0, 0.3124, 0.3208], ["Zn", "4h", 0, 0.185, 0.5], ["Zn", "4i", 0, 0, 0.2238]], "relaxed_in": "r²SCAN", "starting_structure": "a calculated one from the Alexandria database"}, "ground_state": {"method": "r²SCAN", "program": "dft", "energy_above_hull_meV_per_atom": 56, "magnetic_order": "none"}, "notes_on_the_results": {"notes": ["The plasma frequency is 3.68 eV along a, 2.98 along b and 2.94 along c, with a root mean square of 3.22. On their own k-mesh, these sums have 0.71 states per eV and atom at the Fermi level.", "The resistivity times λ is 15.7 × 10⁻¹⁶ Ω m² along a, 24.0 along c and 24.4 along b, with a harmonic mean of 20.5."]}, "run_times": {"this_property": ["r²SCAN single point with band energies, 9 runs (11 atoms, 135 k-points): from 9 s (bands at 51 k-points) to 68 s (bands at 2,189 k-points) on 16 vCPUs (AMD EPYC), summing to 3.8 min.", "BoltzTraP2, band interpolation and Boltzmann transport, 5 runs (11 atoms, 8 bands): from 3 s (51 irreducible k-points) to 25 s (2,189 irreducible k-points) on 4 vCPUs (AMD EPYC), summing to 42 s.", "Together these used 64 vCPU-minutes."]}}